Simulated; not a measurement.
{"formula": "BiCuZrS4", "space_group": "Imma", "property": "effective masses", "method": {"name": "r²SCAN without spin–orbit coupling or phonons, as the bare bands' conductivity masses, averaged over each edge's carriers at 300 K", "program": "The DFT code and BoltzTraP2 26.3.1"}, "notes": ["A carrier's mass is the harmonic mean over directions.", "The distance to the next band is the least at one k-point, among the states within 0.1 eV of the edge.", "Spin–orbit coupling on its heavy atoms can change the masses markedly.", "Coordinates of k are in the reciprocal axes of the conventional cell.", "The remaining notes are on the crystal's structure and ground state.", "r²SCAN puts Cu's and Ag's filled d levels too high, so such a compound's gap is typically 0.6 to 1.1 eV too narrow, and can close."], "caution": "Some of these results are doubtful; see the notes after them.", "structure": {"cell": {"a": 7.525, "b": 7.606, "c": 10.916}, "sites": [["Bi", "4a", 0, 0, 0], ["Cu", "4e", 0, 0.25, 0.6227], ["Zr", "4c", 0.25, 0.25, 0.25], ["S", "8h", 0, 0.0115, 0.2551], ["S", "8i", 0.2327, 0.25, 0.4845]], "relaxed_in": "r²SCAN", "starting_structure": "a calculated one from the Alexandria database"}, "values": {"electron_mass_mₑ": 0.41, "electron_masses_by_direction_mₑ": {"along b": 0.31, "along a": 0.41, "along c": 0.62}, "electron_density_of_states_mass_mₑ": 0.39, "effective_density_of_conduction_states_at_300_K_per_cm3": 6.2e+18, "conduction_bottom_at": "Γ", "distance_to_the_next_conduction_band_eV": 0.78, "hole_mass_mₑ": 0.63, "hole_masses_by_direction_mₑ": {"along c": 0.44, "along b": 0.73, "along a": 0.91}, "hole_density_of_states_mass_mₑ": 1.1, "effective_density_of_valence_states_at_300_K_per_cm3": 2.9e+19, "valence_top_at": "zone-boundary point k = (0, 0, 1)", "distance_to_the_next_valence_band_eV": 0.0}, "ground_state": {"method": "r²SCAN", "program": "dft", "energy_above_hull_meV_per_atom": 17, "magnetic_order": "none"}, "notes_on_the_results": {"notes": ["Two bands meet at the valence top.", "The gap of these bands, 0.43 eV, is well under HSE06's with spin–orbit coupling, 0.87, so their edges may be other states than the real ones, or have other shapes."], "on_the_method": {"known_error": "These bands' gap is far from HSE06's, which our tests don't cover, and a light band's mass can then be off by a factor of two or more."}}, "run_times": {"this_property": ["r²SCAN single point with band energies, 6 runs (14 atoms, 72 k-points): from 17 s (bands at 40 k-points) to 23 s (bands at 257 k-points) on 16 vCPUs, summing to 1.9 min.", "BoltzTraP2, band interpolation and Boltzmann transport (14 atoms, 4 bands, 725 irreducible k-points): 29 s on 4 vCPUs (Intel Xeon).", "Together these used 33 vCPU-minutes."]}}